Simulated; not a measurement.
{"formula": "WRu7", "space_group": "P-6m2", "property": "surface energy and work function", "of": {"face": "(1 0 -1 1)", "terminations": ["WRu, with 2 Ru at 1.04 Å beneath it as cut", "2 Ru, with 2 Ru at 1.08 Å and 2 Ru at 1.60 Å beneath it as cut"]}, "method": {"name": "r²SCAN on a slab", "program": "dft", "known_error": "In our r²SCAN tests, work functions were 0.2 eV too low on average and up to 0.7 (37 faces of 16 crystals), and five elements' mean surface energies within 21% of measurement; compounds' are untested."}, "notes": ["The surface stress is rough: in our test on one face of a metal, it went from 0.8 to 1.9 N/m with the mesh and the thickness.", "The cut breaks 43.2 Ru–Ru (2.64 to 2.78 Å) and 14.4 W–Ru (2.68 to 2.72 Å) bonds per nm², for the two new faces together.", "The slab's two sides differ, so its energy and stress are their means, and any pair of numbers is in the order of the terminations.", "The slab is bare and stoichiometric. A learned potential (PET-OMat) chose its cut and starting positions, from which r²SCAN relaxed it, with its middle held. A reconstruction may have been missed, and no other thickness was tried.", "The values leave out spin–orbit coupling."], "values": {"mean_surface_energy_J_per_m2": 3.34, "work_function_eV": [4.52, 4.64], "mean_tensile_surface_stress_averaged_over_directions_N_per_m": 2.9, "outer_atoms_move_out_from_slab_middle_A": [{"W": -0.23, "Ru": -0.12}, {"Ru": -0.18}]}, "structure": {"cell": {"a": 5.44, "c": 4.299}, "sites": [["W", "1a", 0, 0, 0], ["Ru", "1d", "1/3", "2/3", 0.5], ["Ru", "3j", 0.4966, 0.5034, 0], ["Ru", "3k", 0.8309, 0.1691, 0.5]], "relaxed_in": "r²SCAN", "starting_structure": "an ordered model of a disordered alloy, made by putting other elements into a structure from the Materials Project or the Crystallography Open Database and relaxing it with the learned potential PET-OMat", "slab": {"atoms": 32, "thickness_A": 12.7, "surface_cell": {"a": 5.44, "b": 6.93, "gamma": 66.9}}}, "ground_state": {"method": "r²SCAN", "program": "dft", "energy_above_hull_meV_per_atom": 0, "magnetic_order": "none"}, "notes_on_the_results": {"notes": ["Another cut of this face gives 3.31 J/m², as the mean of its two sides."]}, "run_times": {"this_property": ["The learned potential PET-OMat, first guess at the structure, which DFT may not use (8 atoms): 12 s on 4 vCPUs (AMD EPYC).", "The learned potential PET-OMat, screening and relaxations of candidate slabs, 3 runs (at most 112 atoms): from 49 s (1 face) to 2.4 min (12 faces) on 16 vCPUs (AMD EPYC), summing to 4.2 min.", "r²SCAN relaxation in a fixed cell, 4 runs (cell with vacuum): from 25 s (24 atoms, 49 k-points, 5 steps) to 79 s (32 atoms, 49 k-points, 7 steps) on 16 vCPUs (AMD EPYC), summing to 3.4 min.", "r²SCAN single point, 4 runs (cell with vacuum): from 18 s (24 atoms, 100 k-points) to 56 s (32 atoms, 100 k-points) on 16 vCPUs (AMD EPYC), summing to 2.7 min.", "r²SCAN single point, 3 runs (8 atoms): from 20 s (1,600 k-points) to 2.4 min (2,100 k-points) on 4 vCPUs, summing to 3.9 min.", "Together these used 3.0 vCPU-hours.", "These runs were for 4 cuts of its faces together."]}}